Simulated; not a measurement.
{"formula": "Sc4FeIr3", "space_group": "I4/mmm", "property": "magnetic ordering temperature, exchange couplings and magnons", "method": {"name": "r²SCAN linear response, with a classical Monte Carlo", "program": "The DFT code and UppASD 6.0.2"}, "notes": ["The spins are turned slightly, with all the electrons free to relax, and the energy is mapped on E = −Σ J e·e over pairs of unit vectors, so a positive J favours parallel spins.", "The Curie–Weiss temperature is much rougher than an ordering temperature, and can have the wrong sign where couplings compete.", "A coupling's neighbours are the number of such pairs that an atom of its first site has, on average.", "The values leave out spin–orbit coupling.", "The remaining notes are on the crystal's structure and ground state.", "r²SCAN puts the magnetic metals Cr, Fe and Co too low in energy beside many of their compounds, so one that has been made can seem unstable, most of all where that element is among its competing phases.", "r²SCAN can give a metal moments that are too large, or that the real one lacks, and can choose the wrong order."], "structure": {"cell": {"a": 4.484, "c": 13.204}, "sites": [["Sc", "8g", 0, 0.5, 0.1259], ["Fe", "2a", 0, 0, 0], ["Ir", "2b", 0, 0, 0.5], ["Ir", "4e", 0, 0, 0.2492]], "relaxed_in": "r²SCAN", "starting_structure": "a calculated one from the Alexandria database"}, "values": {"neel_temperature_K": 241, "mean_field_temperature_K": 296, "curie_weiss_temperature_K": 289, "model_keeps_the_order": true, "magnon_bandwidth_meV": 170, "mean_spins_with_what_they_induce_μB": {"Fe": 1.52}, "chief_couplings": [{"pair": "Fe–Fe", "distance_Å": 4.48, "neighbours": 4, "spins": "opposed", "J_meV": -0.27}, {"pair": "Fe–Fe", "distance_Å": 6.34, "neighbours": 4, "spins": "parallel", "J_meV": 9.6}, {"pair": "Fe–Fe", "distance_Å": 7.32, "neighbours": 8, "spins": "half opposed", "J_meV": 0.31}, {"pair": "Fe–Fe", "distance_Å": 12.68, "neighbours": 4, "spins": "parallel", "J_meV": 2.1}, {"pair": "Fe–Fe", "distance_Å": 13.2, "neighbours": 2, "spins": "parallel", "J_meV": 11.7}, {"pair": "Fe–Fe", "distance_Å": 13.2, "neighbours": 16, "spins": "half opposed", "J_meV": 0.0}, {"pair": "Fe–Fe", "distance_Å": 13.94, "neighbours": 8, "spins": "opposed", "J_meV": -0.6}, {"pair": "Fe–Fe", "distance_Å": 19.03, "neighbours": 4, "spins": "parallel", "J_meV": 0.6}]}, "ground_state": {"method": "r²SCAN", "program": "dft", "energy_above_hull_meV_per_atom": 48, "magnetic_order": "antiferromagnetic"}, "notes_on_the_results": {"notes": ["In this calculation it is a metal.", "All of one atom's couplings add up to: Fe +76.5 meV. In such a sum each counts as positive where it favours this order. The model fades them out between 12 and 24 Å, and each sum is of the faded ones, though the chief couplings are given whole. In the model, parallel spins lie 0.95 meV per spin above this order, with the structure held.", "In the model this order is stable against every small turn, so no spiral, canting or other order lies lower. But the DFT code, with all the couplings that its k-mesh gives and none faded out, warned that the order is unstable. So it is doubtful that the order holds, though the model keeps it.", "The magnons are from linear spin-wave theory without anisotropy, and a softer mode lies below the long waves, so no speed is given for them. The higher magnons would be broadened by the electrons' spin flips.", "The response is on a k-mesh of 384 points, with a smearing of 0.1 eV.", "A metal's distant couplings converge slowly. In our test on 142 metals of up to 16 atoms, by the force theorem, a k-mesh 1.5 times as fine, with the couplings faded out by 36 Å, changed the mean-field temperature by a median 1%. It changed those stiffnesses and magnon speeds that we would give as values by a median 3%, and one in ten by over 14%, and it reversed the order's stability against small turns in 9 of the metals."]}, "run_times": {"this_property": ["r²SCAN single point (16 atoms, 72 k-points, spin-polarised, light settings): 24 s on 4 vCPUs (AMD EPYC).", "r²SCAN single point with exchange couplings (16 atoms, 384 k-points, spin-polarised): 28 min on 16 vCPUs (Intel Xeon).", "UppASD, classical Heisenberg Monte Carlo temperature scan with the model's ground state and spin waves (2 spins and 442 couplings per cell, supercells of some thousands of spins): 4.3 min on 2 vCPUs (AMD EPYC).", "Together these used 7.7 vCPU-hours."]}}